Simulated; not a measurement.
{"formula": "Pd4Ag3Zn", "space_group": "I4/mmm", "property": "orbital make-up of the electronic states", "method": {"name": "r²SCAN, with Löwdin's projections of the states", "program": "our DFT code", "known_error": "In our tests on 61 crystals, our DFT code and VASP agreed within 0.05 eV on a centre and 1 point on a share nine times in ten, but another choice of orbitals often changes a share by 10 to 60% of itself, and typically moves a centre by 0.1 eV, or by 0.3 for an early metal's d and 0.7 for a metal's p."}, "notes": ["Our DFT code projects the states on free atoms' orbitals, made orthogonal by Löwdin's method, and our own script averages over energy, so counts and shares are approximate.", "A shell's centre is the mean energy of the middle 80% of its filled states, over all its element's atoms, and its marks are the means around their 10% and 90% points. Its count includes its share of the bonds, so a formally empty shell has one too.", "In our tests against measurement (in arXiv:1505.05245 and arXiv:2007.11150), r²SCAN put the d states of Zn and Cd 1.6 to 3.2 eV too high.", "Energies are from the Fermi level, and states are counted down to −12 eV, or −17 for Zn 3d. A shell may have gaps between its marks, so its centre is a mean and needn't be a level. Weight in a distant band can pull a mark far out, and the centre too.", "Densities of states are of both spins, and are converged to about 5%, except beside narrow peaks and in dips. Those at the Fermi level are averaged over about 0.1 eV, so beside a steep edge they take in its tail."], "caution": "Some of these results are doubtful; see the notes after them.", "values": {"filled_shells": {"Pd 4d": {"electrons_per_atom": 9.6, "centre_eV": -2.11, "lower_mark_eV": -4.6, "upper_mark_eV": -0.8}, "Ag 4d": {"electrons_per_atom": 9.8, "centre_eV": -4.17, "lower_mark_eV": -5.2, "upper_mark_eV": -1.8}, "Zn 3d": {"electrons_per_atom": 10.0, "centre_eV": -6.84, "lower_mark_eV": -6.9, "upper_mark_eV": -6.3}}, "states_at_the_fermi_level_per_eV_per_atom": 0.23, "mean_states_per_eV_per_atom_in_ranges_from_the_fermi_level": {"−1.5 to 0 eV": 1.25, "−0.3 to 0 eV": 0.23, "0 to 0.3 eV": 0.16, "0 to 1.5 eV": 0.23}, "shares_at_the_fermi_level_percent": {"Pd 4d": 37, "Ag 4d": 9, "the rest": 54}, "states_at_the_fermi_level_per_eV_per_atom_of_its_element": {"Pd 4d": 0.17, "Ag 4d": 0.056, "Zn 3d": 0.007}}, "structure": {"cell": {"a": 4.401, "c": 12.884}, "sites": [["Pd", "8g", 0, 0.5, 0.1183], ["Ag", "2a", 0, 0, 0], ["Ag", "4e", 0, 0, 0.2498], ["Zn", "2b", 0, 0, 0.5]], "relaxed_in": "r²SCAN", "starting_structure": "a calculated one from the Alexandria database"}, "ground_state": {"method": "r²SCAN", "program": "our DFT code", "energy_above_hull_meV_per_atom": 35, "magnetic_order": "none"}, "notes_on_the_results": {"notes": ["Within 1.5 eV of the Fermi level the density of states, per eV and atom and averaged over about 0.1 eV, is highest (2.12) at −0.75 eV. It stays above half of that from −2.78 to −0.58 eV, which reaches beyond those 1.5 eV. Within 1.5 eV of the Fermi level it is lowest (0.11) at +0.30 eV.", "The rest of the states lies in shells that aren't named, such as most elements' outer s, or in no orbital, as between the atoms. At the Fermi level it is so large that the named shells are a poor description. Most metals' empty p shells aren't projected on, so their neighbours' counts and shares take in part of that weight.", "The remaining notes are on the crystal's structure and ground state.", "The crystal's relaxation moved far from the starting structure."]}, "run_times": {"this_property": ["Our DFT code, r²SCAN single point with density of states (8 atoms, 9×9×9 k-mesh, 16×16×16 k-mesh for the density of states): 18 s on 16 vCPUs (AMD EPYC)."]}}